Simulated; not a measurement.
{"formula": "La6GeAs2Te3", "space_group": "C2/m", "property": "relaxed structure and formation energy", "method": {"name": "r²SCAN+rVV10", "program": "dft"}, "notes": ["A learned potential took the relaxation's first steps, and DFT finished it. No distortion of lower symmetry was looked for, except any that an order of spins or orbitals brings, so the crystal may be unstable against one.", "The values with spin–orbit coupling rest on a further run, with no atom moved. All the others leave it out.", "The hull is built from a list of measured and predicted phases of these elements, in the same method. Most of those were relaxed by a learned potential and then loosely by DFT, which in a few left the potential's cell as it was.", "The states at the Fermi level are averaged over about 0.1 eV.", "A label such as La1 counts that element's sites, in the structure's order.", "Our list of phases has no other structure of this formula, so none was compared."], "structure": {"cell": {"a": 19.64, "b": 4.448, "c": 9.03, "beta": 104.57}, "sites": [["La", "4i", 0.1601, 0, 0.096], ["La", "4i", 0.1721, 0, 0.5692], ["La", "4i", 0.4951, 0, 0.7654], ["Ge", "2a", 0, 0, 0], ["As", "4i", 0.3326, 0, 0.6652], ["Te", "2c", 0, 0, 0.5], ["Te", "4i", 0.3325, 0, 0.1673]], "relaxed_in": "r²SCAN+rVV10", "before_relaxation": {"source": "a calculated one from the Alexandria database", "space_group": "C2/m", "cell": {"a": 19.711, "b": 4.464, "c": 9.055, "beta": 104.57}, "sites": [["La", "4i", 0.1603, 0, 0.0962], ["La", "4i", 0.1721, 0, 0.5694], ["La", "4i", 0.495, 0, 0.7648], ["Ge", "2a", 0, 0, 0], ["As", "4i", 0.3326, 0, 0.6652], ["Te", "2c", 0, 0, 0.5], ["Te", "4i", 0.3327, 0, 0.1671]]}}, "values": {"formation_energy_eV_per_atom": -1.78, "energy_above_hull_meV_per_atom": 1, "cohesive_energy_eV_per_atom": 5.37, "band_gap_eV": 0.0, "states_at_fermi_level_per_eV_per_atom": 0.38, "unenhanced_sommerfeld_coefficient_mJ_per_K2_per_mol_of_atoms": 0.91, "density_g_per_cm3": 6.26, "volume_Å3_per_atom": 31.81, "magnetic_order": "none", "formation_energy_with_spin_orbit_eV_per_atom": -1.778, "band_gap_with_spin_orbit_eV": 0.0, "states_at_fermi_level_with_spin_orbit_per_eV_per_atom": 0.38, "dimensions_of_bonding": 3, "is_polar": false, "nearest_neighbours_Å": {"La–Ge": 3.04, "La–As": 3.05, "La–Te": 3.28}, "neighbours": {"La1": "1 Ge at 3.04 Å, 2 As at 3.08 Å and 3 Te at 3.29 Å", "La2": "3 As (1 at 3.05 and 2 at 3.06 Å) and 3 Te at 3.28 Å [LaAs₃Te₃ octahedron, angles 86 to 93°]", "La3": "2 Ge at 3.06 Å, 1 As at 3.09 Å and 3 Te at 3.29 Å", "Ge": "6 La (2 at 3.04 and 4 at 3.06 Å) [octahedron, angles 87 to 93°]", "As": "6 La at 3.05 to 3.09 Å", "Te1 and Te2": "6 La at 3.28 to 3.29 Å"}, "lowest_mixture_of_other_formulas": [{"formula": "La8GeAs3Te4", "space_group": "R-3m", "share_of_atoms": 0.667, "formation_energy_eV_per_atom": -1.813, "structure_is_from": "Alexandria"}, {"formula": "La4GeAsTe2", "space_group": "P2/m", "share_of_atoms": 0.333, "formation_energy_eV_per_atom": -1.716, "structure_is_from": "Alexandria"}], "energy_above_that_mixture_meV_per_atom": 1}, "notes_on_the_results": {"notes": ["Through its 2 As and 3 Te, La1 shares edges with 8 La, and corners with 9 La (La–As/Te–La 84 to 179°). Through its 3 As and 3 Te, La2 shares edges with 12 La, and corners with 6 La (La–As/Te–La 179 to 180°). Through its 1 As and 3 Te, La3 shares edges with 5 La, and corners with 10 La (La–As/Te–La 84 to 180°). That count leaves out Ge.", "The formation energy is relative to double hcp La, diamond Ge, grey As and trigonal Te.", "The relaxed crystal is itself among the listed phases, one from Alexandria.", "No lower state came from starting with parallel spins."], "on_the_method": {"known_error": "On compounds with a large volume per atom in our tests, it missed measured formation enthalpies by 0.06 eV per atom and volumes by 1.7% on average. Its competing phases and elements may have used any of our builds. Put on one zero, their energies agreed within 0.13 meV per atom in nine of ten, but about one magnetic run in fifty ended in another state."}}, "run_times": {"relaxation_and_ground_state": ["The learned potential PET-MAD, first guess at the structure, which DFT may not use (12 atoms): 17 s on 4 vCPUs (Intel Xeon).", "r²SCAN+rVV10 single point (12 atoms, 24 k-points, spin-polarised): 32 s on 4 vCPUs (AMD EPYC).", "r²SCAN+rVV10 single point, 4 runs (12 atoms): from 10 s (96 k-points, light settings) to 21 s (270 k-points) on 16 vCPUs (AMD EPYC), summing to 60 s.", "r²SCAN+rVV10 relaxation (12 atoms, 108 k-points, 5 steps): 23 s on 16 vCPUs (AMD EPYC).", "r²SCAN+rVV10 single point with band energies (12 atoms, 135 k-points, bands at 196 k-points): 26 s on 16 vCPUs (AMD EPYC).", "r²SCAN+rVV10 single point with density of states (12 atoms, 80 k-points, 640-point k-mesh for the density of states): 24 s on 16 vCPUs (AMD EPYC).", "r²SCAN+rVV10+SOC single point with density of states (12 atoms, 80 k-points, 640-point k-mesh for the density of states): 2.0 min on 16 vCPUs (AMD EPYC).", "Together these used 72 vCPU-minutes."]}}